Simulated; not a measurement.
{"formula": "Ce2NpHfN6", "space_group": "P2_1/c", "property": "electric field gradients and quadrupole couplings", "method": {"name": "r²SCAN", "program": "dft", "known_error": "In our tests on 74 crystals, none a known magnet or with a U, 83 quadrupole couplings lay typically 10% from the measured ones, but small ones can be far off, and in four salts with nearly degenerate d orbitals Fe's Mössbauer splittings were mostly 1.6 to 3 times too large."}, "notes": ["The gradients are for atoms at rest. Vzz is the tensor's principal value of largest size. A coupling is the size of eQVzz/h, for the isotope's tabulated quadrupole moment Q (Stone, IAEA, INDC(NDS)-0833, 2021). A site's number counts its element's sites in the structure's order.", "Spin–orbit coupling is left out, which can move the gradients at and beside Ce, Np and Hf. In our tests it moved some heavy elements' by next to nothing, and Bi's in Bi₂Se₃ by over half.", "The gradients are those of the magnetic state, whose order, uneven filling of the orbitals or slight distortion can give a site a gradient or an asymmetry that the structure's symmetry forbids. Where it makes a site's atoms differ, the largest is given. An NQR line leaves out the hyperfine field of that order, which would split it.", "The remaining notes are on the crystal's structure and ground state.", "A partly filled 5f shell has several states in r²SCAN, and a calculation can end in one that is up to 0.1 eV per atom above the lowest, with another gap and another ranking of the magnetic orders.", "The ground state's moments on neptunium are the spins alone, without the orbital moments that spin–orbit coupling brings. The real moments on neptunium, and their order, may be quite different, or they may vanish.", "r²SCAN puts the filled 5f levels of neptunium too high and the empty ones too low, so the real gap may be much wider than r²SCAN's.", "With spin–orbit coupling a gap in r²SCAN is usually too narrow, so it needn't be nearer the real one than the gap without.", "r²SCAN can choose the wrong magnetic order, or give one to a crystal that really has none."], "caution": "Some of these results are doubtful; see the notes after them.", "structure": {"cell": {"a": 5.714, "b": 5.821, "c": 10.02, "beta": 124.51}, "sites": [["Ce", "4e", 0.2388, 0.0435, 0.7474], ["Np", "2a", 0, 0, 0], ["Hf", "2d", 0.5, 0, 0.5], ["N", "4e", 0.1308, 0.1974, 0.4362], ["N", "4e", 0.2375, 0.6901, 0.439], ["N", "4e", 0.3718, 0.0435, 0.2505]], "relaxed_in": "r²SCAN", "starting_structure": "a calculated one from the Alexandria database"}, "values": {"sites": {"Ce": {"Vzz_1e21_V_per_m2": null}, "Np": {"Vzz_1e21_V_per_m2": null}, "Hf": {"Vzz_1e21_V_per_m2": 10.7, "asymmetry": 0.84, "isotope": "177Hf", "quadrupole_coupling_size_MHz": 871, "highest_NQR_line_MHz": 172}, "N1": {"Vzz_1e21_V_per_m2": 1.91, "asymmetry": 0.53, "Vzz_axis": "at 85° to its shortest bond (to Np)", "isotope": "14N", "quadrupole_coupling_size_MHz": 0.944, "highest_NQR_line_MHz": 0.833}, "N2": {"Vzz_1e21_V_per_m2": 1.71, "asymmetry": 0.35, "Vzz_axis": "at 88° to its shortest bond (to Np)", "isotope": "14N", "quadrupole_coupling_size_MHz": 0.844, "highest_NQR_line_MHz": 0.708}, "N3": {"Vzz_1e21_V_per_m2": 1.12, "asymmetry": 0.5, "Vzz_axis": "at 82° to its shortest bond (to Hf)", "isotope": "14N", "quadrupole_coupling_size_MHz": 0.554, "highest_NQR_line_MHz": 0.486}}}, "ground_state": {"method": "r²SCAN", "program": "dft", "energy_above_hull_meV_per_atom": 22, "magnetic_order": "antiferromagnetic"}, "notes_on_the_results": {"notes": ["In 10²¹ V/m², Vzz comes out as −16.3 (asymmetry 0.29) at Ce and +18.1 (asymmetry 0.11) at Np. That isn't given as a value, since the f shell may be partly filled, and this calculation can't be relied on for which of its orbitals are filled.", "By Löwdin's projections, N1's p orbital along the axis of Vzz holds 1.32 electrons, and the two across it 1.35 each on average; N2's p orbital along the axis of Vzz holds 1.32 electrons, and the two across it 1.34 each on average; N3's p orbital along the axis of Vzz holds 1.33 electrons, and the two across it 1.34 each on average. These counts move charge from anions to cations, so they compare only between sites with like neighbours, and to about 0.03 electron. In our tests an imbalance of under 0.2 electron followed the gradient poorly.", "Where the asymmetry is near 1, Vzz's sign and axis say little.", "The remaining notes are on the crystal's structure and ground state.", "The ground state's band edges weren't searched for again with spin–orbit coupling, so its gap with that may be too wide."]}, "run_times": {"this_property": ["r²SCAN single point with electric field gradients (40 atoms, 80 k-points, spin-polarised): 4.4 min on 16 vCPUs (Intel Xeon).", "r²SCAN single point (40 atoms, 80 k-points, spin-polarised): 5.3 min on 16 vCPUs (Intel Xeon).", "Together these used 2.6 vCPU-hours."]}}